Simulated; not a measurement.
{"formula": "LiScNiSi", "space_group": "F-43m", "property": "band gap", "method": {"name": "HSE06, without phonons or spin–orbit coupling, but for the values that name the coupling", "program": "dft", "known_error": "In our tests on eight compounds of Cr, Fe, Co or Ni without moments, HSE06's gap was always wider than the measured one, by 0.5 to 2.3 eV, about as much as it lay above plain r²SCAN's."}, "notes": ["HSE06's band edges were sought on its k-mesh, at points where the ground state's bands lie at or near their edges, and where its own levels pointed to a narrower gap. So a place that symmetry doesn't fix is usually taken from those bands, and is only rough.", "Coordinates of k are in the reciprocal axes of the conventional cell."], "values": {"band_gap_eV": 0.95, "gap_type": "indirect", "valence_top_at": "near k = (0.27, 0.27, 0)", "conduction_bottom_at": "near k = (0.51, 0, 0)", "least_direct_gap_eV": 1.35, "least_direct_gap_at": "near k = (0.27, 0.27, 0)", "band_gap_with_spin_orbit_eV": 0.94}, "structure": {"cell": {"a": 5.938}, "sites": [["Li", "4a", 0, 0, 0], ["Sc", "4c", 0.25, 0.25, 0.25], ["Ni", "4b", 0.5, 0.5, 0.5], ["Si", "4d", 0.75, 0.75, 0.75]], "relaxed_in": "r²SCAN", "starting_structure": "a calculated one from the Open Quantum Materials Database"}, "ground_state": {"method": "r²SCAN", "program": "dft", "energy_above_hull_meV_per_atom": 26, "band_gap_eV": 0.81, "magnetic_order": "none"}, "notes_on_the_results": {"notes": ["The gap with spin–orbit coupling is HSE06's, less the 0.01 eV that the coupling takes from the gap in r²SCAN on this structure."]}, "run_times": {"this_property": ["HSE06 single point with band energies (4 atoms, 7×7×7 k-mesh, bands at 3 k-points): 12 s on 16 vCPUs (Intel Xeon).", "r²SCAN+SOC single point with band energies (4 atoms, 7×7×7 k-mesh, with a search for the band edges over many further k-points): 7 s on 4 vCPUs (Intel Xeon).", "Together these used 3.7 vCPU-minutes.", "Of these, the runs added for a study of the band edges with spin–orbit coupling (methods run: r²SCAN+SOC) used 28 vCPU-seconds.", "A calculation may also rest on runs that weren't added for it."]}}